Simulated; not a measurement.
{"formula": "K3Pa2PuSe6", "space_group": "C2/m", "property": "band gap", "method": {"name": "HSE06, without phonons or spin–orbit coupling", "program": "dft", "known_error": "In our tests HSE06 left no gap in two magnets that are measured to have one of about 1 eV or more."}, "notes": ["The calculation keeps the crystal's symmetry, so it could miss a gap that needs orbitals or charges to order, or atoms to pair.", "The remaining notes are on the crystal's structure and ground state.", "Few compounds of Pa have been made, so a missing competing phase is likelier than usual.", "A partly filled 5f shell has several states in r²SCAN, and a calculation can end in one that is up to 0.1 eV per atom above the lowest, with another gap and another ranking of the magnetic orders.", "The ground state's moments on protactinium and plutonium are the spins alone, without the orbital moments that spin–orbit coupling brings. The real moments on protactinium and plutonium, and their order, may be quite different, or they may vanish.", "r²SCAN puts the filled 5f levels of protactinium and plutonium too high and the empty ones too low, so the real gap may be much wider than r²SCAN's.", "The ground state's band edges weren't searched for again with spin–orbit coupling, so its gap with that may be too wide. The ground state's two gaps alone don't show whether spin–orbit coupling has inverted the bands.", "r²SCAN+rVV10 can choose the wrong magnetic order, or give one to a crystal that really has none."], "caution": "Some of these results are doubtful; see the notes after them.", "structure": {"cell": {"a": 7.254, "b": 12.567, "c": 8.071, "beta": 107.44}, "sites": [["K", "2a", 0, 0, 0], ["K", "4g", 0, 0.3357, 0], ["Pa", "4h", 0, 0.167, 0.5], ["Pu", "2d", 0, 0.5, 0.5], ["Se", "4i", 0.2312, 0, 0.7148], ["Se", "8j", 0.2422, 0.3299, 0.7157]], "relaxed_in": "r²SCAN+rVV10", "starting_structure": "a calculated one from the Alexandria database"}, "values": {"band_gap_eV": 0.0}, "ground_state": {"method": "r²SCAN+rVV10", "program": "dft", "energy_above_hull_meV_per_atom": 19, "band_gap_eV": 0.14, "band_gap_with_spin_orbit_eV": 0.08, "magnetic_order": "antiferromagnetic"}, "notes_on_the_results": {"notes": ["HSE06 closes the semilocal gap, though in our runs on magnetic salts it nearly always widened so narrow a gap, so its electrons may have settled in another state.", "The valence and conduction bands overlap, by at least 0.43 eV.", "HSE06's state is the lower of two that were found with the d or f orbitals filled differently, by 16 meV per atom."]}, "run_times": {"this_property": ["HSE06 single point with band energies, 2 runs (24 atoms, 12 k-points, bands at 6 k-points, spin-polarised): 18 to 73 min each on 32 vCPUs (Intel Xeon).", "PBEsol+U single point, 3 runs (24 atoms, 4 k-points, spin-polarised): 30 to 66 s each on 4 vCPUs (Intel Xeon), summing to 2.2 min.", "PBEsol+U single point (24 atoms, 4 k-points, spin-polarised): 3.2 min on 16 vCPUs (Intel Xeon).", "PBEsol+U search for the lowest filling of the orbitals (24 atoms, 4 k-points, spin-polarised, light settings): 3.4 min on 4 vCPUs (Intel Xeon).", "HSE06 single point with band energies, with its SCF unconverged, 4 runs (24 atoms, 12 k-points, bands at 6 k-points, spin-polarised): 4.7 to 8.0 min each on 32 vCPUs (Intel Xeon), summing to 26 min.", "Together these used 64 vCPU-hours."]}}